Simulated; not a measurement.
{"material": "amorphous ZrO₂ on GaN", "family": "amorphous insulators on GaN and silicon carbide", "design": {"channel": "GaN", "host": "Zr", "guest": null, "share": 0.3, "nitrogen": 0}, "what": "one periodic stack of amorphous ZrO₂ and GaN(0001), with two interfaces", "formula": "Ga120Zr35H18N120O79", "method": "Quenched from the melt with the learned potential PET-MAD, and partly relaxed in r²SCAN with the channel's inner planes held. The barriers use this stack's line-up, HSE06 edges for the channel, and dielectric-dependent PBE0 edges for the vibrating glass. The channel is two mirrored halves, whose backs are capped with hydrogen and face each other across a gap.", "check_against_measurements": {"summary": "Barriers for holes were compared with 18 photoemission values from three groups, mostly of simple oxides on GaN. A change of insulator within one group's values was 0.63 eV off, against 1.03 eV for predicting no change, but among the metal oxides alone it was hardly better than predicting no change. Barriers for electrons failed the same check (1.6 eV off, no better than no change), and oxynitrides, the interface's own dipole and the other properties are unchecked.", "properties": {"barrier for holes": {"bar": "missed, with an error in a change of 0.63 eV, where 0.5 was allowed and predicting no change gives 1.03", "least_change_taken_as_resolved": "0.65 eV"}}, "failed": {"barrier for electrons": "an error in a change of 1.63 eV, against a bar of 0.50 and 1.60 for predicting no change"}}, "known_limit": "Against 12 measured cases on GaN and SiC, ten of this method's conduction edges were within about 0.8 eV, as often high as low. MgO's was about 3 eV too low, and that of an oxide of Al and Ti 1.5 eV too high. So a change in the barrier for electrons between insulators was no better than predicting none.", "caveats": ["By our own rule, a cell is partly crystallised if its cations' strongest Bragg peak is over half a perfect crystal's. Glassy ones have 0.15 to 0.4 of it, and some lie between.", "The hybrid's gaps of these glasses can miss those of real films by about 2 eV either way. Silica's is 9.9 eV against a measured 8.9 (Afanas'ev and Stesmans, 2000), and MgO's barriers on GaN are 2.3 eV for holes and 0.1 for electrons, against a measured 1.2 and 2.8 (Supardan and colleagues, 2019)."], "against_photoemission": "In this design's mean, the insulator's conduction edge over the channel's valence edge is 0.40 eV below one group's measured value, and the barrier for holes is 0.75 eV above one group's measured value.", "quench_ps": 13.8, "partly_crystallised": false, "strongest_bragg_peak_of_the_cations": 0.32, "barriers_ev": {"electrons": 1.377, "holes": 0.917}, "r2scan_gap_at_one_k_point_ev": 2.209, "largest_force_left_ev_angstrom": 0.024, "structure_from_learned_potential": {"lattice_angstrom": [[9.567, 5.524, 0.0], [-9.567, 5.524, 0.0], [0.0, 0.0, 44.956]], "sites_fractional": [["Ga", 0.9967, 0.5012, 0.6247], ["Ga", 0.1625, 0.8337, 0.6229], ["Ga", 0.0011, 0.0033, 0.6266], ["Ga", 0.1673, 0.3366, 0.6253], ["Ga", 0.3348, 0.6665, 0.6244], ["Ga", 0.3316, 0.1711, 0.6259], ["Ga", 0.5014, 0.506, 0.6226], ["Ga", 0.67, 0.8388, 0.6226], ["Ga", 0.5011, 0.0034, 0.6221], ["Ga", 0.6642, 0.3362, 0.6231], ["Ga", 0.8314, 0.6692, 0.6244], ["Ga", 0.8343, 0.1711, 0.6227], ["N", 0.1665, 0.6666, 0.6104], ["N", 0.3307, 0.004, 0.6102], ["N", 0.1651, 0.169, 0.611], ["N", 0.3327, 0.5014, 0.6095], ["N", 0.5, 0.8336, 0.6094], ["N", 0.4974, 0.3354, 0.6099], ["N", 0.6683, 0.6713, 0.609], ["N", 0.8371, 0.005, 0.6099], ["N", 0.6672, 0.1708, 0.6091], ["N", 0.8323, 0.5022, 0.6098], ["N", 0.998, 0.8374, 0.6101], ["N", 0.0013, 0.3377, 0.6099], ["Ga", 0.1667, 0.6662, 0.5667], ["Ga", 0.3326, 0.001, 0.5666], ["Ga", 0.1663, 0.1667, 0.5672], ["Ga", 0.3329, 0.5, 0.5663], ["Ga", 0.4998, 0.8327, 0.5661], ["Ga", 0.4991, 0.333, 0.5665], ["Ga", 0.6672, 0.6672, 0.566], ["Ga", 0.8347, 0.0007, 0.5665], ["Ga", 0.6671, 0.1674, 0.5659], ["Ga", 0.8336, 0.5004, 0.5665], ["Ga", 0.9994, 0.8343, 0.5667], ["Ga", 0.0008, 0.3344, 0.5666], ["N", 0.0, 0.5, 0.5521], ["N", 0.1667, 0.8333, 0.5521], ["N", 0.0, 0.0, 0.5521], ["N", 0.1667, 0.3333, 0.5521], ["N", 0.3333, 0.6667, 0.5521], ["N", 0.3333, 0.1667, 0.5521], ["N", 0.5, 0.5, 0.5521], ["N", 0.6667, 0.8333, 0.5521], ["N", 0.5, 0.0, 0.5521], ["N", 0.6667, 0.3333, 0.5521], ["N", 0.8333, 0.6667, 0.5521], ["N", 0.8333, 0.1667, 0.5521], ["Ga", 0.0, 0.5, 0.5086], ["Ga", 0.1667, 0.8333, 0.5086], ["Ga", 0.0, 0.0, 0.5086], ["Ga", 0.1667, 0.3333, 0.5086], ["Ga", 0.3333, 0.6667, 0.5086], ["Ga", 0.3333, 0.1667, 0.5086], ["Ga", 0.5, 0.5, 0.5086], ["Ga", 0.6667, 0.8333, 0.5086], ["Ga", 0.5, 0.0, 0.5086], ["Ga", 0.6667, 0.3333, 0.5086], ["Ga", 0.8333, 0.6667, 0.5086], ["Ga", 0.8333, 0.1667, 0.5086], ["N", 0.1667, 0.6667, 0.4943], ["N", 0.3333, 1.0, 0.4943], ["N", 0.1667, 0.1667, 0.4943], ["N", 0.3333, 0.5, 0.4943], ["N", 0.5, 0.8333, 0.4943], ["N", 0.5, 0.3333, 0.4943], ["N", 0.6667, 0.6667, 0.4943], ["N", 0.8333, 1.0, 0.4943], ["N", 0.6667, 0.1667, 0.4943], ["N", 0.8333, 0.5, 0.4943], ["N", 0.0, 0.8333, 0.4943], ["N", 1.0, 0.3333, 0.4943], ["Ga", 0.1667, 0.6667, 0.4508], ["Ga", 0.3333, 1.0, 0.4508], ["Ga", 0.1667, 0.1667, 0.4508], ["Ga", 0.3333, 0.5, 0.4508], ["Ga", 0.5, 0.8333, 0.4508], ["Ga", 0.5, 0.3333, 0.4508], ["Ga", 0.6667, 0.6667, 0.4508], ["Ga", 0.8333, 1.0, 0.4508], ["Ga", 0.6667, 0.1667, 0.4508], ["Ga", 0.8333, 0.5, 0.4508], ["Ga", 0.0, 0.8333, 0.4508], ["Ga", 1.0, 0.3333, 0.4508], ["N", 0.0, 0.5, 0.4366], ["N", 0.1667, 0.8333, 0.4366], ["N", 0.0, 0.0, 0.4366], ["N", 0.1667, 0.3333, 0.4366], ["N", 0.3333, 0.6667, 0.4366], ["N", 0.3333, 0.1667, 0.4366], ["N", 0.5, 0.5, 0.4366], ["N", 0.6667, 0.8333, 0.4366], ["N", 0.5, 0.0, 0.4366], ["N", 0.6667, 0.3333, 0.4366], ["N", 0.8333, 0.6667, 0.4366], ["N", 0.8333, 0.1667, 0.4366], ["Ga", 0.0, 0.5, 0.393], ["Ga", 0.1667, 0.8333, 0.393], ["Ga", 0.0, 0.0, 0.393], ["Ga", 0.1667, 0.3333, 0.393], ["Ga", 0.3333, 0.6667, 0.393], ["Ga", 0.3333, 0.1667, 0.393], ["Ga", 0.5, 0.5, 0.393], ["Ga", 0.6667, 0.8333, 0.393], ["Ga", 0.5, 0.0, 0.393], ["Ga", 0.6667, 0.3333, 0.393], ["Ga", 0.8333, 0.6667, 0.393], ["Ga", 0.8333, 0.1667, 0.393], ["N", 0.1667, 0.6667, 0.3788], ["N", 0.3333, 1.0, 0.3788], ["N", 0.1667, 0.1667, 0.3788], ["N", 0.3333, 0.5, 0.3788], ["N", 0.5, 0.8333, 0.3788], ["N", 0.5, 0.3333, 0.3788], ["N", 0.6667, 0.6667, 0.3788], ["N", 0.8333, 1.0, 0.3788], ["N", 0.6667, 0.1667, 0.3788], ["N", 0.8333, 0.5, 0.3788], ["N", 0.0, 0.8333, 0.3788], ["N", 1.0, 0.3333, 0.3788], ["H", 0.3333, 1.0, 0.3561], ["H", 0.1667, 0.1667, 0.3561], ["H", 0.3333, 0.5, 0.3561], ["H", 0.5, 0.8333, 0.3561], ["H", 0.6667, 0.6667, 0.3561], ["H", 0.6667, 0.1667, 0.3561], ["H", 0.8333, 0.5, 0.3561], ["H", 0.0, 0.8333, 0.3561], ["H", 1.0, 0.3333, 0.3561], ["Ga", 0.001, 0.4965, 0.0015], ["Ga", 0.1639, 0.8302, 0.0007], ["Ga", 0.9934, 0.9909, 0.9994], ["Ga", 0.1642, 0.3238, 0.997], ["Ga", 0.3326, 0.6633, 0.0003], ["Ga", 0.3348, 0.1612, 0.0002], ["Ga", 0.4946, 0.4914, 0.0005], ["Ga", 0.6628, 0.824, 0.0009], ["Ga", 0.4982, 0.9933, 0.0036], ["Ga", 0.6653, 0.3286, 0.0037], ["Ga", 0.827, 0.6579, 0.0004], ["Ga", 0.8316, 0.162, 0.999], ["N", 0.1669, 0.6642, 0.0146], ["N", 0.3309, 0.9951, 0.015], ["N", 0.1647, 0.159, 0.0131], ["N", 0.3272, 0.4929, 0.0129], ["N", 0.4979, 0.8263, 0.0154], ["N", 0.4979, 0.3287, 0.0153], ["N", 0.6616, 0.6577, 0.0149], ["N", 0.8279, 0.9934, 0.0141], ["N", 0.6667, 0.1615, 0.0153], ["N", 0.834, 0.4959, 0.0152], ["N", 0.9944, 0.8256, 0.0138], ["N", 0.0015, 0.3287, 0.0133], ["Ga", 0.1671, 0.6667, 0.0579], ["Ga", 0.3327, 0.9997, 0.0583], ["Ga", 0.1663, 0.166, 0.057], ["Ga", 0.3319, 0.4986, 0.0571], ["Ga", 0.4999, 0.8319, 0.0584], ["Ga", 0.4994, 0.3329, 0.0584], ["Ga", 0.6662, 0.6656, 0.058], ["Ga", 0.8327, 0.9993, 0.0575], ["Ga", 0.6677, 0.166, 0.0585], ["Ga", 0.8341, 0.5003, 0.0583], ["Ga", 0.9992, 0.8326, 0.0575], ["Ga", 0.0007, 0.3324, 0.0572], ["N", 0.0, 0.5, 0.072], ["N", 0.1667, 0.8333, 0.072], ["N", 0.0, 0.0, 0.072], ["N", 0.1667, 0.3333, 0.072], ["N", 0.3333, 0.6667, 0.072], ["N", 0.3333, 0.1667, 0.072], ["N", 0.5, 0.5, 0.072], ["N", 0.6667, 0.8333, 0.072], ["N", 0.5, 0.0, 0.072], ["N", 0.6667, 0.3333, 0.072], ["N", 0.8333, 0.6667, 0.072], ["N", 0.8333, 0.1667, 0.072], ["Ga", 0.0, 0.5, 0.1155], ["Ga", 0.1667, 0.8333, 0.1155], ["Ga", 0.0, 0.0, 0.1155], ["Ga", 0.1667, 0.3333, 0.1155], ["Ga", 0.3333, 0.6667, 0.1155], ["Ga", 0.3333, 0.1667, 0.1155], ["Ga", 0.5, 0.5, 0.1155], ["Ga", 0.6667, 0.8333, 0.1155], ["Ga", 0.5, 0.0, 0.1155], ["Ga", 0.6667, 0.3333, 0.1155], ["Ga", 0.8333, 0.6667, 0.1155], ["Ga", 0.8333, 0.1667, 0.1155], ["N", 0.1667, 0.6667, 0.1298], ["N", 0.3333, 1.0, 0.1298], ["N", 0.1667, 0.1667, 0.1298], ["N", 0.3333, 0.5, 0.1298], ["N", 0.5, 0.8333, 0.1298], ["N", 0.5, 0.3333, 0.1298], ["N", 0.6667, 0.6667, 0.1298], ["N", 0.8333, 1.0, 0.1298], ["N", 0.6667, 0.1667, 0.1298], ["N", 0.8333, 0.5, 0.1298], ["N", 0.0, 0.8333, 0.1298], ["N", 1.0, 0.3333, 0.1298], ["Ga", 0.1667, 0.6667, 0.1733], ["Ga", 0.3333, 1.0, 0.1733], ["Ga", 0.1667, 0.1667, 0.1733], ["Ga", 0.3333, 0.5, 0.1733], ["Ga", 0.5, 0.8333, 0.1733], ["Ga", 0.5, 0.3333, 0.1733], ["Ga", 0.6667, 0.6667, 0.1733], ["Ga", 0.8333, 1.0, 0.1733], ["Ga", 0.6667, 0.1667, 0.1733], ["Ga", 0.8333, 0.5, 0.1733], ["Ga", 0.0, 0.8333, 0.1733], ["Ga", 1.0, 0.3333, 0.1733], ["N", 0.0, 0.5, 0.1876], ["N", 0.1667, 0.8333, 0.1876], ["N", 0.0, 0.0, 0.1876], ["N", 0.1667, 0.3333, 0.1876], ["N", 0.3333, 0.6667, 0.1876], ["N", 0.3333, 0.1667, 0.1876], ["N", 0.5, 0.5, 0.1876], ["N", 0.6667, 0.8333, 0.1876], ["N", 0.5, 0.0, 0.1876], ["N", 0.6667, 0.3333, 0.1876], ["N", 0.8333, 0.6667, 0.1876], ["N", 0.8333, 0.1667, 0.1876], ["Ga", 0.0, 0.5, 0.2311], ["Ga", 0.1667, 0.8333, 0.2311], ["Ga", 0.0, 0.0, 0.2311], ["Ga", 0.1667, 0.3333, 0.2311], ["Ga", 0.3333, 0.6667, 0.2311], ["Ga", 0.3333, 0.1667, 0.2311], ["Ga", 0.5, 0.5, 0.2311], ["Ga", 0.6667, 0.8333, 0.2311], ["Ga", 0.5, 0.0, 0.2311], ["Ga", 0.6667, 0.3333, 0.2311], ["Ga", 0.8333, 0.6667, 0.2311], ["Ga", 0.8333, 0.1667, 0.2311], ["N", 0.1667, 0.6667, 0.2453], ["N", 0.3333, 1.0, 0.2453], ["N", 0.1667, 0.1667, 0.2453], ["N", 0.3333, 0.5, 0.2453], ["N", 0.5, 0.8333, 0.2453], ["N", 0.5, 0.3333, 0.2453], ["N", 0.6667, 0.6667, 0.2453], ["N", 0.8333, 1.0, 0.2453], ["N", 0.6667, 0.1667, 0.2453], ["N", 0.8333, 0.5, 0.2453], ["N", 0.0, 0.8333, 0.2453], ["N", 1.0, 0.3333, 0.2453], ["H", 0.3333, 1.0, 0.268], ["H", 0.1667, 0.1667, 0.268], ["H", 0.3333, 0.5, 0.268], ["H", 0.5, 0.8333, 0.268], ["H", 0.6667, 0.6667, 0.268], ["H", 0.6667, 0.1667, 0.268], ["H", 0.8333, 0.5, 0.268], ["H", 0.0, 0.8333, 0.268], ["H", 1.0, 0.3333, 0.268], ["O", 0.4481, 0.8025, 0.7141], ["O", 0.1456, 0.1392, 0.9045], ["Zr", 0.4084, 0.4751, 0.7573], ["O", 0.6518, 0.724, 0.835], ["Zr", 0.5444, 0.1586, 0.9353], ["O", 0.7065, 0.8622, 0.7204], ["O", 0.4365, 0.203, 0.9055], ["Zr", 0.0179, 0.285, 0.7547], ["O", 0.84, 0.6697, 0.6647], ["O", 0.7285, 0.5439, 0.9074], ["Zr", 0.8296, 0.4786, 0.9359], ["O", 0.2289, 0.4972, 0.7346], ["O", 0.9649, 0.9792, 0.9591], ["O", 0.9338, 0.4113, 0.7702], ["Zr", 0.6597, 0.5493, 0.8117], ["O", 0.2088, 0.1649, 0.8387], ["O", 0.1496, 0.8611, 0.8637], ["O", 0.347, 0.2604, 0.7234], ["O", 0.1651, 0.2894, 0.9551], ["Zr", 0.28, 0.7088, 0.7505], ["Zr", 0.4172, 0.1206, 0.7469], ["O", 0.5726, 0.0235, 0.9077], ["O", 0.6251, 0.7791, 0.9606], ["O", 0.7577, 0.5508, 0.8527], ["Zr", 0.7382, 0.4023, 0.758], ["O", 0.0075, 0.5205, 0.9601], ["Zr", 0.4404, 0.9256, 0.8667], ["O", 0.5082, 0.9899, 0.9624], ["O", 0.462, 0.5331, 0.8026], ["Zr", 0.7742, 0.2935, 0.693], ["O", 0.6366, 0.9606, 0.857], ["O", 0.9043, 0.8241, 0.8814], ["O", 0.839, 0.4967, 0.718], ["O", 0.9119, 0.0093, 0.8441], ["Zr", 0.6188, 0.9534, 0.7469], ["O", 0.9703, 0.0076, 0.783], ["Zr", 0.7606, 0.1757, 0.8742], ["O", 0.0285, 0.6142, 0.8327], ["O", 0.1627, 0.6787, 0.7112], ["Zr", 0.1974, 0.795, 0.8156], ["O", 0.649, 0.3337, 0.6646], ["O", 0.5952, 0.2814, 0.7204], ["O", 0.8219, 0.1146, 0.7617], ["Zr", 0.0904, 0.0174, 0.8652], ["O", 0.1659, 0.8293, 0.9597], ["Zr", 0.5108, 0.8421, 0.9337], ["O", 0.0039, 0.8412, 0.7194], ["Zr", 0.9998, 0.8398, 0.7667], ["O", 0.4196, 0.9315, 0.7563], ["Zr", 0.5869, 0.3729, 0.8777], ["O", 0.8317, 0.1752, 0.664], ["Zr", 0.1408, 0.4835, 0.692], ["O", 0.825, 0.6723, 0.7838], ["O", 0.9638, 0.3379, 0.714], ["O", 0.215, 0.3086, 0.7706], ["Zr", 0.3254, 0.2832, 0.9291], ["O", 0.3368, 0.7972, 0.9068], ["O", 0.4663, 0.4457, 0.9025], ["Zr", 0.9524, 0.6714, 0.8693], ["O", 0.7204, 0.305, 0.9075], ["O", 0.3277, 0.1983, 0.6673], ["Zr", 0.1599, 0.0722, 0.7056], ["O", 0.2744, 0.6736, 0.7957], ["O", 0.4913, 0.9919, 0.662], ["O", 0.8528, 0.1722, 0.9586], ["O", 0.577, 0.1783, 0.8615], ["O", 0.516, 0.5382, 0.7174], ["Zr", 0.6185, 0.6111, 0.9323], ["Zr", 0.5417, 0.7035, 0.6918], ["O", 0.3139, 0.0058, 0.7089], ["O", 0.3939, 0.9813, 0.8266], ["O", 0.6755, 0.3217, 0.9624], ["O", 0.0035, 0.266, 0.8039], ["O", 0.3737, 0.1734, 0.9595], ["O", 0.3763, 0.7485, 0.8465], ["O", 0.6014, 0.7558, 0.9048], ["Zr", 0.4922, 0.3585, 0.6899], ["O", 0.4611, 0.6892, 0.7618], ["Zr", 0.9218, 0.391, 0.8177], ["O", 0.7531, 0.1822, 0.8242], ["Zr", 0.9731, 0.1239, 0.9343], ["O", 0.5134, 0.5259, 0.6635], ["O", 0.0022, 0.0159, 0.6687], ["Zr", 0.1734, 0.693, 0.9359], ["O", 0.7842, 0.6156, 0.9599], ["O", 0.6993, 0.099, 0.7124], ["O", 0.521, 0.3525, 0.8357], ["O", 0.9817, 0.4952, 0.667], ["Zr", 0.8359, 0.0584, 0.8051], ["Zr", 0.5496, 0.1951, 0.8152], ["O", 0.1092, 0.9154, 0.8081], ["O", 0.0022, 0.6079, 0.9071], ["Zr", 0.972, 0.6751, 0.6932], ["Zr", 0.4766, 0.7207, 0.8094], ["O", 0.6121, 0.1906, 0.7705], ["O", 0.1295, 0.7554, 0.7704], ["O", 0.3831, 0.1698, 0.7894], ["O", 0.6348, 0.9082, 0.7925], ["O", 0.1884, 0.0388, 0.7526], ["O", 0.6874, 0.8511, 0.6641], ["O", 0.3422, 0.6668, 0.6669], ["O", 0.8426, 0.0645, 0.8982], ["O", 0.1706, 0.3627, 0.6657], ["Zr", 0.7425, 0.8574, 0.869], ["Zr", 0.8407, 0.0284, 0.6921], ["O", 0.9207, 0.356, 0.8631], ["O", 0.5804, 0.443, 0.7686], ["O", 0.3344, 0.6851, 0.9584], ["O", 0.4703, 0.4671, 0.9591], ["Zr", 0.183, 0.1362, 0.7946], ["Zr", 0.3354, 0.8626, 0.6856], ["O", 0.7425, 0.4027, 0.806], ["O", 0.15, 0.8129, 0.664], ["O", 0.0171, 0.127, 0.7207]]}, "structure_after_r2scan": {"lattice_angstrom": [[9.567, 5.524, 0.0], [-9.567, 5.524, 0.0], [0.0, 0.0, 44.956]], "sites_fractional": [["Ga", 0.9973, 0.502, 0.6247], ["Ga", 0.1631, 0.8344, 0.6229], ["Ga", 0.0012, 0.0039, 0.6265], ["Ga", 0.1674, 0.3379, 0.6251], ["Ga", 0.3352, 0.6674, 0.6244], ["Ga", 0.3316, 0.1721, 0.6258], ["Ga", 0.5016, 0.5066, 0.6225], ["Ga", 0.6699, 0.839, 0.6227], ["Ga", 0.5008, 0.0033, 0.6218], ["Ga", 0.6646, 0.3368, 0.6231], ["Ga", 0.8321, 0.6698, 0.6242], ["Ga", 0.834, 0.1715, 0.6228], ["N", 0.1671, 0.6674, 0.6103], ["N", 0.3307, 0.0048, 0.6102], ["N", 0.1652, 0.1699, 0.6109], ["N", 0.3332, 0.5024, 0.6094], ["N", 0.5004, 0.8341, 0.6092], ["N", 0.4978, 0.3362, 0.6098], ["N", 0.6688, 0.6719, 0.609], ["N", 0.8372, 0.0055, 0.61], ["N", 0.6672, 0.1713, 0.6091], ["N", 0.8328, 0.5028, 0.6097], ["N", 0.9988, 0.8383, 0.61], ["N", 0.001, 0.3382, 0.6099], ["Ga", 0.1668, 0.6663, 0.5667], ["Ga", 0.3326, 0.0012, 0.5666], ["Ga", 0.1663, 0.167, 0.5673], ["Ga", 0.3329, 0.5001, 0.5664], ["Ga", 0.4998, 0.8327, 0.5662], ["Ga", 0.4992, 0.3332, 0.5665], ["Ga", 0.6673, 0.6673, 0.5661], ["Ga", 0.8347, 0.0008, 0.5665], ["Ga", 0.6671, 0.1675, 0.566], ["Ga", 0.8336, 0.5005, 0.5665], ["Ga", 0.9995, 0.8345, 0.5667], ["Ga", 0.0007, 0.3345, 0.5666], ["N", 0.0, 0.5, 0.5521], ["N", 0.1667, 0.8333, 0.5521], ["N", 0.0, 0.0, 0.5521], ["N", 0.1667, 0.3333, 0.5521], ["N", 0.3333, 0.6667, 0.5521], ["N", 0.3333, 0.1667, 0.5521], ["N", 0.5, 0.5, 0.5521], ["N", 0.6667, 0.8333, 0.5521], ["N", 0.5, 0.0, 0.5521], ["N", 0.6667, 0.3333, 0.5521], ["N", 0.8333, 0.6667, 0.5521], ["N", 0.8333, 0.1667, 0.5521], ["Ga", 0.0, 0.5, 0.5086], ["Ga", 0.1667, 0.8333, 0.5086], ["Ga", 0.0, 0.0, 0.5086], ["Ga", 0.1667, 0.3333, 0.5086], ["Ga", 0.3333, 0.6667, 0.5086], ["Ga", 0.3333, 0.1667, 0.5086], ["Ga", 0.5, 0.5, 0.5086], ["Ga", 0.6667, 0.8333, 0.5086], ["Ga", 0.5, 0.0, 0.5086], ["Ga", 0.6667, 0.3333, 0.5086], ["Ga", 0.8333, 0.6667, 0.5086], ["Ga", 0.8333, 0.1667, 0.5086], ["N", 0.1667, 0.6667, 0.4943], ["N", 0.3333, 1.0, 0.4943], ["N", 0.1667, 0.1667, 0.4943], ["N", 0.3333, 0.5, 0.4943], ["N", 0.5, 0.8333, 0.4943], ["N", 0.5, 0.3333, 0.4943], ["N", 0.6667, 0.6667, 0.4943], ["N", 0.8333, 1.0, 0.4943], ["N", 0.6667, 0.1667, 0.4943], ["N", 0.8333, 0.5, 0.4943], ["N", 0.0, 0.8333, 0.4943], ["N", 1.0, 0.3333, 0.4943], ["Ga", 0.1667, 0.6667, 0.4508], ["Ga", 0.3333, 1.0, 0.4508], ["Ga", 0.1667, 0.1667, 0.4508], ["Ga", 0.3333, 0.5, 0.4508], ["Ga", 0.5, 0.8333, 0.4508], ["Ga", 0.5, 0.3333, 0.4508], ["Ga", 0.6667, 0.6667, 0.4508], ["Ga", 0.8333, 1.0, 0.4508], ["Ga", 0.6667, 0.1667, 0.4508], ["Ga", 0.8333, 0.5, 0.4508], ["Ga", 0.0, 0.8333, 0.4508], ["Ga", 1.0, 0.3333, 0.4508], ["N", 0.0, 0.5, 0.4366], ["N", 0.1667, 0.8333, 0.4366], ["N", 0.0, 0.0, 0.4366], ["N", 0.1667, 0.3333, 0.4366], ["N", 0.3333, 0.6667, 0.4366], ["N", 0.3333, 0.1667, 0.4366], ["N", 0.5, 0.5, 0.4366], ["N", 0.6667, 0.8333, 0.4366], ["N", 0.5, 0.0, 0.4366], ["N", 0.6667, 0.3333, 0.4366], ["N", 0.8333, 0.6667, 0.4366], ["N", 0.8333, 0.1667, 0.4366], ["Ga", 0.0, 0.5, 0.393], ["Ga", 0.1667, 0.8333, 0.393], ["Ga", 0.0, 0.0, 0.393], ["Ga", 0.1667, 0.3333, 0.393], ["Ga", 0.3333, 0.6667, 0.393], ["Ga", 0.3333, 0.1667, 0.393], ["Ga", 0.5, 0.5, 0.393], ["Ga", 0.6667, 0.8333, 0.393], ["Ga", 0.5, 0.0, 0.393], ["Ga", 0.6667, 0.3333, 0.393], ["Ga", 0.8333, 0.6667, 0.393], ["Ga", 0.8333, 0.1667, 0.393], ["N", 0.1667, 0.6667, 0.3788], ["N", 0.3333, 1.0, 0.3788], ["N", 0.1667, 0.1667, 0.3788], ["N", 0.3333, 0.5, 0.3788], ["N", 0.5, 0.8333, 0.3788], ["N", 0.5, 0.3333, 0.3788], ["N", 0.6667, 0.6667, 0.3788], ["N", 0.8333, 1.0, 0.3788], ["N", 0.6667, 0.1667, 0.3788], ["N", 0.8333, 0.5, 0.3788], ["N", 0.0, 0.8333, 0.3788], ["N", 1.0, 0.3333, 0.3788], ["H", 0.3333, 1.0, 0.3561], ["H", 0.1667, 0.1667, 0.3561], ["H", 0.3333, 0.5, 0.3561], ["H", 0.5, 0.8333, 0.3561], ["H", 0.6667, 0.6667, 0.3561], ["H", 0.6667, 0.1667, 0.3561], ["H", 0.8333, 0.5, 0.3561], ["H", 0.0, 0.8333, 0.3561], ["H", 1.0, 0.3333, 0.3561], ["Ga", 0.0041, 0.4991, 0.0011], ["Ga", 0.1666, 0.8331, 0.0003], ["Ga", 0.9957, 0.9933, 0.9991], ["Ga", 0.1669, 0.3264, 0.997], ["Ga", 0.3352, 0.666, 0.9998], ["Ga", 0.3372, 0.1637, 0.9999], ["Ga", 0.4973, 0.4942, 0.0003], ["Ga", 0.6653, 0.8266, 0.0006], ["Ga", 0.5009, 0.9961, 0.0032], ["Ga", 0.668, 0.3314, 0.0034], ["Ga", 0.8296, 0.6608, 0.0002], ["Ga", 0.8342, 0.1647, 0.999], ["N", 0.1697, 0.6671, 0.0144], ["N", 0.3335, 0.9976, 0.0148], ["N", 0.1672, 0.1613, 0.013], ["N", 0.3299, 0.4957, 0.0129], ["N", 0.5001, 0.8288, 0.0152], ["N", 0.5004, 0.3312, 0.0152], ["N", 0.6641, 0.6602, 0.0148], ["N", 0.8305, 0.9958, 0.0141], ["N", 0.669, 0.1642, 0.0153], ["N", 0.8369, 0.4986, 0.015], ["N", 0.997, 0.8282, 0.0137], ["N", 0.0041, 0.3314, 0.0133], ["Ga", 0.1674, 0.6671, 0.0577], ["Ga", 0.3329, 1.0, 0.0581], ["Ga", 0.1666, 0.1662, 0.0569], ["Ga", 0.3321, 0.499, 0.057], ["Ga", 0.5, 0.8322, 0.0582], ["Ga", 0.4996, 0.3332, 0.0582], ["Ga", 0.6663, 0.6658, 0.0579], ["Ga", 0.8329, 0.9996, 0.0574], ["Ga", 0.6679, 0.1663, 0.0583], ["Ga", 0.8344, 0.5006, 0.0582], ["Ga", 0.9994, 0.8329, 0.0574], ["Ga", 0.001, 0.3329, 0.0571], ["N", 0.0, 0.5, 0.072], ["N", 0.1667, 0.8333, 0.072], ["N", 0.0, 0.0, 0.072], ["N", 0.1667, 0.3333, 0.072], ["N", 0.3333, 0.6667, 0.072], ["N", 0.3333, 0.1667, 0.072], ["N", 0.5, 0.5, 0.072], ["N", 0.6667, 0.8333, 0.072], ["N", 0.5, 0.0, 0.072], ["N", 0.6667, 0.3333, 0.072], ["N", 0.8333, 0.6667, 0.072], ["N", 0.8333, 0.1667, 0.072], ["Ga", 0.0, 0.5, 0.1155], ["Ga", 0.1667, 0.8333, 0.1155], ["Ga", 0.0, 0.0, 0.1155], ["Ga", 0.1667, 0.3333, 0.1155], ["Ga", 0.3333, 0.6667, 0.1155], ["Ga", 0.3333, 0.1667, 0.1155], ["Ga", 0.5, 0.5, 0.1155], ["Ga", 0.6667, 0.8333, 0.1155], ["Ga", 0.5, 0.0, 0.1155], ["Ga", 0.6667, 0.3333, 0.1155], ["Ga", 0.8333, 0.6667, 0.1155], ["Ga", 0.8333, 0.1667, 0.1155], ["N", 0.1667, 0.6667, 0.1298], ["N", 0.3333, 1.0, 0.1298], ["N", 0.1667, 0.1667, 0.1298], ["N", 0.3333, 0.5, 0.1298], ["N", 0.5, 0.8333, 0.1298], ["N", 0.5, 0.3333, 0.1298], ["N", 0.6667, 0.6667, 0.1298], ["N", 0.8333, 1.0, 0.1298], ["N", 0.6667, 0.1667, 0.1298], ["N", 0.8333, 0.5, 0.1298], ["N", 0.0, 0.8333, 0.1298], ["N", 1.0, 0.3333, 0.1298], ["Ga", 0.1667, 0.6667, 0.1733], ["Ga", 0.3333, 1.0, 0.1733], ["Ga", 0.1667, 0.1667, 0.1733], ["Ga", 0.3333, 0.5, 0.1733], ["Ga", 0.5, 0.8333, 0.1733], ["Ga", 0.5, 0.3333, 0.1733], ["Ga", 0.6667, 0.6667, 0.1733], ["Ga", 0.8333, 1.0, 0.1733], ["Ga", 0.6667, 0.1667, 0.1733], ["Ga", 0.8333, 0.5, 0.1733], ["Ga", 0.0, 0.8333, 0.1733], ["Ga", 1.0, 0.3333, 0.1733], ["N", 0.0, 0.5, 0.1876], ["N", 0.1667, 0.8333, 0.1876], ["N", 0.0, 0.0, 0.1876], ["N", 0.1667, 0.3333, 0.1876], ["N", 0.3333, 0.6667, 0.1876], ["N", 0.3333, 0.1667, 0.1876], ["N", 0.5, 0.5, 0.1876], ["N", 0.6667, 0.8333, 0.1876], ["N", 0.5, 0.0, 0.1876], ["N", 0.6667, 0.3333, 0.1876], ["N", 0.8333, 0.6667, 0.1876], ["N", 0.8333, 0.1667, 0.1876], ["Ga", 0.0, 0.5, 0.2311], ["Ga", 0.1667, 0.8333, 0.2311], ["Ga", 0.0, 0.0, 0.2311], ["Ga", 0.1667, 0.3333, 0.2311], ["Ga", 0.3333, 0.6667, 0.2311], ["Ga", 0.3333, 0.1667, 0.2311], ["Ga", 0.5, 0.5, 0.2311], ["Ga", 0.6667, 0.8333, 0.2311], ["Ga", 0.5, 0.0, 0.2311], ["Ga", 0.6667, 0.3333, 0.2311], ["Ga", 0.8333, 0.6667, 0.2311], ["Ga", 0.8333, 0.1667, 0.2311], ["N", 0.1667, 0.6667, 0.2453], ["N", 0.3333, 1.0, 0.2453], ["N", 0.1667, 0.1667, 0.2453], ["N", 0.3333, 0.5, 0.2453], ["N", 0.5, 0.8333, 0.2453], ["N", 0.5, 0.3333, 0.2453], ["N", 0.6667, 0.6667, 0.2453], ["N", 0.8333, 1.0, 0.2453], ["N", 0.6667, 0.1667, 0.2453], ["N", 0.8333, 0.5, 0.2453], ["N", 0.0, 0.8333, 0.2453], ["N", 1.0, 0.3333, 0.2453], ["H", 0.3333, 1.0, 0.268], ["H", 0.1667, 0.1667, 0.268], ["H", 0.3333, 0.5, 0.268], ["H", 0.5, 0.8333, 0.268], ["H", 0.6667, 0.6667, 0.268], ["H", 0.6667, 0.1667, 0.268], ["H", 0.8333, 0.5, 0.268], ["H", 0.0, 0.8333, 0.268], ["H", 1.0, 0.3333, 0.268], ["O", 0.4478, 0.8027, 0.7142], ["O", 0.1522, 0.1484, 0.905], ["Zr", 0.4096, 0.4757, 0.7575], ["O", 0.6552, 0.7291, 0.8346], ["Zr", 0.5508, 0.1644, 0.9353], ["O", 0.7069, 0.8637, 0.7202], ["O", 0.4432, 0.2093, 0.9056], ["Zr", 0.0197, 0.2865, 0.7544], ["O", 0.8421, 0.6711, 0.6644], ["O", 0.7356, 0.5498, 0.907], ["Zr", 0.836, 0.4843, 0.9357], ["O", 0.2278, 0.4984, 0.7347], ["O", 0.9692, 0.9819, 0.9588], ["O", 0.9335, 0.4118, 0.7698], ["Zr", 0.6644, 0.5551, 0.8113], ["O", 0.211, 0.1676, 0.8393], ["O", 0.1511, 0.8669, 0.8634], ["O", 0.3496, 0.2639, 0.7234], ["O", 0.1702, 0.2948, 0.9553], ["Zr", 0.2794, 0.7094, 0.7507], ["Zr", 0.4168, 0.1224, 0.747], ["O", 0.5793, 0.0296, 0.9077], ["O", 0.6299, 0.7839, 0.9604], ["O", 0.7625, 0.5569, 0.8523], ["Zr", 0.7393, 0.4032, 0.7577], ["O", 0.0137, 0.5242, 0.9598], ["Zr", 0.4463, 0.9338, 0.8667], ["O", 0.514, 0.9951, 0.9622], ["O", 0.4641, 0.5351, 0.8024], ["Zr", 0.7724, 0.2928, 0.6932], ["O", 0.6431, 0.9677, 0.8571], ["O", 0.9072, 0.8289, 0.8813], ["O", 0.8386, 0.4979, 0.7176], ["O", 0.9147, 0.0132, 0.8438], ["Zr", 0.6186, 0.9539, 0.747], ["O", 0.9739, 0.0116, 0.7831], ["Zr", 0.7676, 0.1824, 0.8743], ["O", 0.0315, 0.6199, 0.8325], ["O", 0.1629, 0.6803, 0.7111], ["Zr", 0.2025, 0.7984, 0.8158], ["O", 0.6501, 0.3348, 0.6644], ["O", 0.5963, 0.2816, 0.7202], ["O", 0.8233, 0.1152, 0.7614], ["Zr", 0.0926, 0.0239, 0.8663], ["O", 0.1712, 0.8349, 0.9594], ["Zr", 0.5169, 0.8479, 0.9335], ["O", 0.0063, 0.8441, 0.7192], ["Zr", 0.0047, 0.8448, 0.7667], ["O", 0.4195, 0.9336, 0.7557], ["Zr", 0.5928, 0.3789, 0.8776], ["O", 0.8296, 0.1747, 0.6639], ["Zr", 0.1406, 0.4853, 0.6921], ["O", 0.8288, 0.6813, 0.7841], ["O", 0.963, 0.3375, 0.7136], ["O", 0.2169, 0.3103, 0.7704], ["Zr", 0.3324, 0.2894, 0.9291], ["O", 0.3433, 0.8039, 0.9066], ["O", 0.4735, 0.4522, 0.9025], ["Zr", 0.9565, 0.6766, 0.8693], ["O", 0.7277, 0.3103, 0.9076], ["O", 0.3293, 0.2017, 0.667], ["Zr", 0.1611, 0.0746, 0.7055], ["O", 0.2757, 0.6745, 0.7958], ["O", 0.4885, 0.9894, 0.6617], ["O", 0.8556, 0.1746, 0.9587], ["O", 0.5829, 0.1845, 0.8616], ["O", 0.5147, 0.5397, 0.7173], ["Zr", 0.6253, 0.6168, 0.9322], ["Zr", 0.5408, 0.7041, 0.6918], ["O", 0.316, 0.0106, 0.7085], ["O", 0.3995, 0.9885, 0.8266], ["O", 0.6815, 0.3274, 0.9623], ["O", 0.0057, 0.2694, 0.8033], ["O", 0.3783, 0.1769, 0.9594], ["O", 0.3798, 0.7575, 0.846], ["O", 0.6076, 0.7613, 0.9048], ["Zr", 0.4935, 0.361, 0.6899], ["O", 0.4627, 0.6919, 0.7619], ["Zr", 0.9254, 0.3959, 0.8173], ["O", 0.7574, 0.1881, 0.8239], ["Zr", 0.979, 0.1293, 0.9347], ["O", 0.5137, 0.5265, 0.6633], ["O", 0.0023, 0.0173, 0.6684], ["Zr", 0.1792, 0.6991, 0.9354], ["O", 0.7903, 0.6212, 0.9598], ["O", 0.6988, 0.0986, 0.7124], ["O", 0.526, 0.358, 0.8359], ["O", 0.9837, 0.4981, 0.6668], ["Zr", 0.8377, 0.0624, 0.8049], ["Zr", 0.5523, 0.1996, 0.8153], ["O", 0.119, 0.9217, 0.8072], ["O", 0.0079, 0.6133, 0.9071], ["Zr", 0.9723, 0.6767, 0.6933], ["Zr", 0.4784, 0.7227, 0.8093], ["O", 0.6123, 0.1924, 0.7706], ["O", 0.1319, 0.757, 0.7703], ["O", 0.3861, 0.1766, 0.7895], ["O", 0.6353, 0.9116, 0.7925], ["O", 0.191, 0.043, 0.7524], ["O", 0.686, 0.8519, 0.664], ["O", 0.3432, 0.669, 0.6666], ["O", 0.853, 0.0746, 0.898], ["O", 0.1697, 0.3665, 0.6652], ["Zr", 0.7456, 0.8613, 0.8686], ["Zr", 0.8404, 0.0288, 0.6922], ["O", 0.9267, 0.3621, 0.8627], ["O", 0.586, 0.4495, 0.7682], ["O", 0.3393, 0.689, 0.958], ["O", 0.4773, 0.4722, 0.9591], ["Zr", 0.1857, 0.1389, 0.7951], ["Zr", 0.3355, 0.8646, 0.6862], ["O", 0.7461, 0.4084, 0.8056], ["O", 0.1516, 0.8147, 0.6639], ["O", 0.0186, 0.1303, 0.7202]]}, "definitions": "The barrier for holes is the channel's valence edge less the insulator's, and that for electrons is the insulator's conduction edge less the channel's. By our own rule, the glass's valence edge passes over one filled level for every 20 anions, which in oxides usually puts it 0.2 to 0.7 eV under the highest, and with nitrogen can put it further. Its conduction edge passes over up to as many empty levels that are spread over fewer than ten atoms.", "run_times": ["r²SCAN and HSE06 on the channel's crystal (4 atoms): 11 s on 16 vCPUs (Intel Xeon).", "melt, quench and vibrations of the glass with PET-MAD, 6 runs (99 atoms): 888 to 1,535 s each on 4 vCPUs (AMD EPYC, Intel Xeon).", "r²SCAN relaxation of the glass in the DFT code, 6 runs (99 atoms): 70 to 394 s each on 16 vCPUs (AMD EPYC, Intel Xeon).", "levels of the glass in the DFT code, once with HSE06 and twice with dielectric-dependent PBE0, 6 runs (99 atoms): 195 to 486 s each on 16 vCPUs (AMD EPYC, Intel Xeon).", "melt and quench of the insulator on the channel with PET-MAD, 10 runs (282 atoms): 648 to 3,246 s each on 16 vCPUs (AMD EPYC, Intel Xeon).", "r²SCAN relaxation of the stack in the DFT code, 10 runs (372 atoms): 278 to 646 s each on 16 vCPUs (AMD EPYC, Intel Xeon)."]}